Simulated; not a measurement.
{"formula": "NO2F", "space_group": "P2_1/c", "property": "spin–orbit splittings at the band edges", "method": {"name": "r²SCAN with spin–orbit coupling", "program": "dft", "known_error": "In our tests on 11 semiconductors with no atom heavier than tellurium, r²SCAN's split-off energies were typically 5% under the measured ones (in Carrier and Wei, arXiv:cond-mat/0403409), while its gaps are usually too narrow, and its spin splittings have had only one test against measurement (Sakano et al., arXiv:1205.3005)."}, "notes": ["The bands, and so the gap, were made self-consistent with spin–orbit coupling, with no atom moved.", "The crystal has an inversion, which with time reversal keeps every level twofold, so no band's spins are split.", "Coordinates of k are in the reciprocal axes of the conventional cell.", "The remaining notes are on the crystal's structure and ground state.", "The crystal lies 9 meV per atom above another structure of this formula, one built by analogy with a form of BrO₂F, in space group Cc.", "In a crystal of molecules, the gap in r²SCAN+rVV10 was typically 35 to 45% narrower than by G₀W₀ in our tests."], "values": {"r²SCAN_gap_without_the_coupling_eV": 4.89, "r²SCAN_gap_with_the_coupling_eV": 4.89, "valence_top_at": "near k = (0.5, 0.44, −0.04)", "conduction_bottom_at": "zone-boundary point k = (0.5, 0.5, 0)", "valence_spin_splitting_meV": 0, "valence_spin_splitting_coefficient_α_eV_Å": 0, "conduction_spin_splitting_meV": 0, "conduction_spin_splitting_coefficient_α_eV_Å": 0}, "structure": {"cell": {"a": 4.075, "b": 4.177, "c": 12.694, "beta": 104.02}, "sites": [["N", "4e", 0.2002, 0.0732, 0.3729], ["O", "4e", 0.0017, 0.7199, 0.0954], ["O", "4e", 0.3633, 0.658, 0.8987], ["F", "4e", 0.2731, 0.223, 0.2736]], "relaxed_in": "r²SCAN+rVV10", "starting_structure": "a calculated one from the Alexandria database"}, "ground_state": {"method": "r²SCAN+rVV10", "program": "dft", "energy_above_hull_meV_per_atom": 9, "magnetic_order": "none"}, "notes_on_the_results": {"notes": ["Without the coupling, neither edge is a threefold level that lies clear of the other bands, so no split-off energy is given."]}, "run_times": {"this_property": ["r²SCAN single point (16 atoms, 50 k-points): 15 s on 4 vCPUs (Intel Xeon).", "r²SCAN single point (16 atoms, 196 k-points): 8 s on 16 vCPUs (Intel Xeon).", "r²SCAN single point with band energies (16 atoms, 50 k-points, bands at 118 k-points): 10 s on 16 vCPUs (Intel Xeon).", "r²SCAN single point with band energies, 2 runs (16 atoms, 50 k-points): 19 s (bands at 10 k-points) and 24 s (bands at 31 k-points) on 4 vCPUs (Intel Xeon).", "r²SCAN+SOC single point with band energies (16 atoms, 50 k-points, with a search for the band edges over many further k-points): 21 s on 16 vCPUs (Intel Xeon).", "Together these used 14 vCPU-minutes."]}}